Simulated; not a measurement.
{"formula": "ScO2", "space_group": "C2/m", "property": "point defect", "of": {"defect": "C on O's site", "site": ["O", "4i", 0.4012, 0, 0.5452]}, "method": {"name": "HSE06 supercell at one k-point, with the atoms held where r²SCAN left them after a search in PBEsol, and corrected for its size", "program": "VASP 6.6.1, with our DFT code for the band gap and the permittivities, and pydefect 0.10.1 for the correction", "known_error": "Only two deep acceptors' levels were checked, which were 0.06 and 0.13 eV deeper than measured."}, "notes": ["Only the nearest neighbours are listed, so longer bonds may be left out.", "The remaining notes are on the crystal's structure and ground state.", "The gap in r²SCAN is typically 20 to 30% too narrow, by our tests."], "caution": "Some of these results are doubtful; see the notes after them.", "values": {"host_band_gap_eV": 5.32, "stable_charges": null, "transition_levels": [{"charges": "+2/+1", "above_valence_band_eV": 0.98, "below_conduction_band_eV": 4.34}, {"charges": "+1/-1", "above_valence_band_eV": null, "below_conduction_band_eV": null}, {"charges": "-1/-2", "above_valence_band_eV": null, "below_conduction_band_eV": null}]}, "structure": {"cell": {"a": 6.569, "b": 3.368, "c": 5.746, "beta": 95.8}, "sites": [["Sc", "4i", 0.1784, 0, 0.2254], ["O", "4i", 0.1426, 0, 0.8536], ["O", "4i", 0.4012, 0, 0.5452]], "relaxed_in": "r²SCAN", "starting_structure": "a calculated one from the Open Quantum Materials Database"}, "ground_state": {"method": "r²SCAN", "program": "our DFT code", "energy_above_hull_meV_per_atom": 77, "magnetic_order": "none"}, "notes_on_the_results": {"notes": ["Charges from +2 to −2 were calculated, in a supercell of 96 atoms whose images lie 10.7 Å apart. There, at one mean-value k-point, away from Γ, VASP relaxed 19 defect structures with PBEsol, and then, with r²SCAN, the best at each charge that the defect held. A relaxation stops, often at its first step in the second functional, once it is predicted to gain under 4 meV more in the first or 8 meV in the second, and that gain is counted. One that runs out of steps may have up to 50 meV left. The size correction (after Kumagai and Oba) uses a static permittivity of 12.0 to 13.6 by axis. Of two sites it is on the one that is lowest at a charge of −2, by 1.05 eV in PBEsol. Its other charges were started only there, and on another site its levels may differ.", "VASP then ran HSE06 on five of the defect's structures and on the perfect cell, with the atoms held. Those are the states that were stable in r²SCAN or might become so, and the hybrid hasn't tested any other charge. The valence-band top is the perfect cell's highest level, moved by r²SCAN's step from its k-point to the true top, and the gap of 5.3 eV is HSE06's by our DFT code.", "The study in r²SCAN has these doubts. At a charge of −1, but for the move of the conduction-band bottom to HSE06's, electrons are bound hardly more deeply than in the perfect crystal, if at all, and may lie on the host. So that charge isn't counted. The closed shell at a charge of 0 came out unstable beside a stable open one, from whose structure it wasn't started. So a lower form or spin of it may have been missed, and its energy and levels aren't settled. Whether a charge more negative than 0 is stable isn't known, since that turns on an energy that this method can't give. The hybrid ran only on its structures, so a level beside a charge of 0 and −1 isn't settled here either.", "As the Fermi level rises through the gap, the defect's charge seems to go from +2 to +1, then −1, then −2. (+2/+1) lies 0.98 eV above the valence-band top and 4.34 eV below the conduction-band bottom. (+1/−1) isn't settled, and came out 3.77 eV above the valence-band top and 1.54 eV below the conduction-band bottom. It takes more than one electron at once (negative U), and there the charge 0 lies 0.20 eV higher. (−1/−2) isn't settled, and came out 4.16 eV above the valence-band top and 1.16 eV below the conduction-band bottom.", "Counting from the valence-band top, the study from r²SCAN's energies, in the same gap, has (+2/+1) at 0.96 eV; (+1/−1) at 3.63 eV; (−1/−2) at 3.99 eV. Not all of that study's levels are settled.", "At a charge of −2, it has 2 O at 1.38 to 1.49 Å, where O had 1 O at 1.45 Å (of which 1 O is now 2.68 Å away), and lies 1.2 Å off the site, and one O atom has moved 1.1 Å towards the defect's site. At a charge of −1, with one unpaired electron and 62% of the atoms' spin on one C and one Sc, it has 2 O at 1.34 to 1.38 Å, where O had 1 O at 1.45 Å (of which 1 O is now 2.79 Å away), and lies 1.4 Å off the site, and one O atom has moved 1.2 Å towards the defect's site. At a charge of +1, with one unpaired electron and 72% of the atoms' spin on one O, it has 3 O at 1.26 to 1.31 Å, where O had 1 O at 1.45 Å (of which 1 O is now 2.89 Å away), and lies 1.5 Å off the site, and 2 O atoms have moved 0.8 to 1.0 Å towards the defect's site. At a charge of +2, it has 2 O at 1.27 to 1.34 Å, where O had 1 O at 1.45 Å, and lies 0.8 Å off the site, and one O atom has moved 0.7 Å towards the defect's site.", "At a charge of 0, HSE06 leaves a force of 1.0 eV/Å, net of any in the perfect cell, on an atom of a localised state that misses being stable by 0.20 eV, so that state might gain up to some tenths of an eV by relaxing.", "HSE06 often makes so wide a gap too narrow, by a few tenths of an eV or, in the widest, by over 2 eV, so levels may lie further from one edge or both than is given, and one just inside the true gap may be missed."]}, "run_times": {"this_property": ["Our DFT code, r²SCAN single point (6 atoms, 160 k-points): 4 s on 4 vCPUs (Intel Xeon 6975P-C).", "Our DFT code, HSE06 single point with band energies (6 atoms, 100 k-points, bands at 8 k-points): 19 s on 16 vCPUs (AMD EPYC).", "Our DFT code, r²SCAN single point with band energies (6 atoms, 300 k-points, bands at 4 k-points): 3 s on 4 vCPUs (AMD EPYC 9R45).", "Our DFT code, r²SCAN DFPT Γ-point phonons, permittivity and Born charges with their ground state (6 atoms, 160 k-points, further k-points of its own for the field's response): 13 s on 4 vCPUs (Intel Xeon 6975P-C).", "pydefect, finite-size charge corrections, 22 runs: 2 to 3 s each on 4 vCPUs (AMD EPYC), summing to 51 s.", "Its runs, timed or not, include those on the perfect crystal, and the semilocal search for the defect's structures."]}}